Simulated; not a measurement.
{"formula": "Ca6AsN2Br3", "space_group": "C2/m", "property": "relaxed structure and formation energy", "method": {"name": "r²SCAN", "program": "dft", "known_error": "On compounds other than oxides and halides in our tests, it missed measured formation enthalpies by 0.06 eV per atom and volumes by 1.6% on average. Its competing phases and elements may have used any of our builds. Put on one zero, their energies agreed within 0.13 meV per atom in nine of ten, but about one magnetic run in fifty ended in another state."}, "notes": ["A learned potential took the relaxation's first steps, and DFT finished it. No distortion of lower symmetry was looked for, except any that an order of spins or orbitals brings, so the crystal may be unstable against one.", "The hull is built from a list of measured and predicted phases of these elements, in the same method. Most of those were relaxed by a learned potential and then loosely by DFT, which in a few left the potential's cell as it was.", "A label such as Ca1 counts that element's sites, in the structure's order.", "Our list of phases has no other structure of this formula, so none was compared.", "The gap in r²SCAN is typically 20 to 30% too narrow, by our tests."], "values": {"formation_energy_eV_per_atom": -1.653, "energy_above_hull_meV_per_atom": 44, "cohesive_energy_eV_per_atom": 4.06, "band_gap_eV": 2.34, "gap_is_direct": true, "least_direct_gap_eV": 2.34, "density_g_per_cm3": 3.52, "volume_Å3_per_atom": 22.91, "magnetic_order": "none", "dimensions_of_bonding": 3, "is_polar": false, "nearest_neighbours_Å": {"Ca–N": 2.49, "Ca–As": 2.81, "Ca–Br": 2.97}, "neighbours": {"Ca1": "2 N at 2.49 Å (103° apart), 1 As at 2.81 Å, 3 Br (1 at 2.97 and 2 at 3.23 Å) and 1 Ca at 3.11 Å [CaN₂AsBr₃ octahedron, angles 73 to 103°]", "Ca2": "2 N at 2.49 Å (103° apart), 1 As at 2.81 Å, 3 Br (1 at 2.99, 1 at 3.24 and 1 at 3.25 Å) and 1 Ca at 3.11 Å [CaN₂AsBr₃ octahedron, angles 73 to 103°]", "As": "6 Ca at 2.81 Å", "N": "6 Ca at 2.49 Å", "Br1": "6 Ca (2 at 2.97 and 4 at 3.24 Å)", "Br2": "6 Ca (2 at 2.99, 2 at 3.23 and 2 at 3.25 Å)"}, "lowest_mixture_of_other_formulas": [{"formula": "Ca2NBr", "space_group": "R-3m", "share_of_atoms": 0.667, "formation_energy_eV_per_atom": -1.641, "structure_is_from": "the Materials Project"}, {"formula": "Ca2AsBr", "space_group": "C2/c", "share_of_atoms": 0.333, "formation_energy_eV_per_atom": -1.809, "structure_is_by_analogy": true}], "energy_above_that_mixture_meV_per_atom": 44}, "structure": {"cell": {"a": 6.742, "b": 11.673, "c": 7.339, "beta": 107.87}, "sites": [["Ca", "4i", 0.3093, 0, 0.8156], ["Ca", "8j", 0.2472, 0.1855, 0.1849], ["As", "2a", 0, 0, 0], ["N", "4g", 0, 0.3334, 0], ["Br", "2d", 0, 0.5, 0.5], ["Br", "4h", 0, 0.1638, 0.5]], "relaxed_in": "r²SCAN", "before_relaxation": {"source": "a calculated one from the Alexandria database", "space_group": "C2/m", "cell": {"a": 6.779, "b": 11.737, "c": 7.417, "beta": 107.73}, "sites": [["Ca", "4i", 0.31, 0, 0.8163], ["Ca", "8j", 0.2471, 0.1857, 0.1843], ["As", "2a", 0, 0, 0], ["N", "4g", 0, 0.3334, 0], ["Br", "2d", 0, 0.5, 0.5], ["Br", "4h", 0, 0.1642, 0.5]]}}, "notes_on_the_results": {"notes": ["Through its 1 As, 2 N and 3 Br, each Ca shares edges with 12 Ca, and corners with 6 Ca (Ca–N/As/Br–Ca 170 to 180°).", "The formation energy is relative to fcc Ca, black As (not its usual form), N₂ molecules and solid Br₂.", "No moments survive from a start with parallel spins.", "The band gap is direct, at the zone-boundary point k = (0, 1, 0). The conduction bands are as low at the zone-boundary point k = (0.5, 0.5, −0.5), to within 0.01 eV. Here k is in the reciprocal axes of the conventional cell."]}, "run_times": {"relaxation_and_ground_state": ["The learned potential PET-MAD, first guess at the structure, which DFT may not use (12 atoms): 13 s on 4 vCPUs (AMD EPYC).", "r²SCAN single point (12 atoms, 32 k-points, spin-polarised): 26 s on 4 vCPUs (Intel Xeon).", "r²SCAN single point (12 atoms, 180 k-points): 14 s on 16 vCPUs (Intel Xeon).", "r²SCAN relaxation (12 atoms, 32 k-points, 5 steps): 30 s on 4 vCPUs (Intel Xeon).", "r²SCAN single point with band energies (12 atoms, 32 k-points, bands at 83 k-points): 7 s on 16 vCPUs (AMD EPYC).", "r²SCAN single point with band energies (12 atoms, 32 k-points, bands at 12 k-points): 14 s on 4 vCPUs (Intel Xeon).", "Together these used 11 vCPU-minutes."]}}